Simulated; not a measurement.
{"formula": "MoPt2Zn", "space_group": "P4/mmm", "property": "magnetic moments under pressure", "method": {"name": "r²SCAN, from cells of slightly less and more volume with the shape and atoms relaxed, at 0 K", "program": "dft", "known_error": "In our tests of r²SCAN on three strongly magnetic metals, the net moment's fall with pressure was within 12% of the measured one in two of them, but three times too small in YFe₂, and in 29 crystals whose d ln m/d ln V was 1 or more, another meta-GGA found no magnetic order in half, and typically differed by a factor of two in the rest."}, "notes": ["The values leave out spin–orbit coupling."], "caution": "The crystal's structure or ground state is in some doubt; see the notes after the results.", "values": {"log_moment_slope_with_log_volume": 5.98, "hydrostatic_bulk_modulus_GPa": 228}, "structure": {"cell": {"a": 2.773, "c": 7.641}, "sites": [["Mo", "1a", 0, 0, 0], ["Pt", "2h", 0.5, 0.5, 0.2556], ["Zn", "1b", 0, 0, 0.5]], "relaxed_in": "r²SCAN", "starting_structure": "a calculated one from the Alexandria database"}, "ground_state": {"method": "r²SCAN", "program": "dft", "energy_above_hull_meV_per_atom": 24, "magnetic_order": "antiferromagnetic", "kind_of_order_is_decided_in_this_method": false}, "notes_on_the_results": {"notes": ["With 2% less and more volume (steps of 0.02 in ln V), and the shape and atoms relaxed, in the same magnetic order, the pressure changes by +4.81 and −4.32 GPa, which is a bulk modulus of 228 GPa. Each 1% of volume changes a by 0.32% and c by 0.36%.", "The integral of the spin density's size, which is 0.16 μB per atom, changes by −12.14% when squeezed and by +11.79% when stretched, so d ln m/d ln V is 5.98.", "The remaining notes are on the crystal's structure and ground state.", "The magnetic order is undecided, since the lowest states are too close to rank with confidence. Only some starts reach its moments, and DFT often gives such a metal moments that the real one lacks, so this one's may not be real."]}, "run_times": {"this_property": ["r²SCAN relaxation in a fixed cell, 7 runs (8 atoms, 810 k-points, spin-polarised, 3 steps): 10 to 21 s each on 16 vCPUs (AMD EPYC), summing to 2.0 min."]}}